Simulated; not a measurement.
{"material": "amorphous Ti₄₂Al₂₉Hf₂₉ oxide", "family": "amorphous high-κ oxides", "design": {"base": "Ti", "second": "Al", "second_percent": 29, "third": "Hf", "third_percent": 29, "fourth": null, "fourth_percent": 0, "nitrogen": 0}, "nominal_atomic_percent": {"Al": 10.16, "Hf": 10.16, "O": 64.97, "Ti": 14.71}, "method": "One cell of this glass, which learned potentials quenched from the melt and DFT then relaxed. One cell's values scatter about the glass's. Springs kept the hot anions from pairing. So fast a quench leaves more disorder than a real glass has, and the composition may really crystallise or unmix. VASP then calculated the cells in r²SCAN+rVV10 at one k-point, without spin. A cell counts as relaxed if no force is over 0.15 eV/Å. A learned potential proposes how the ions follow a strain or a field, and directions in which it slides are pinned. That can leave one cell's modulus a fifth too high. The moduli are Voigt's averages, an upper bound. Neighbours are counted within 1.32 times the cation's usual distance to its three nearest anions, and their means are over the cations. The mean bond length averages each kind of bond's median. The formation energy is from the elements' crystals and molecules, whose runs had their own cutoff and k-meshes, with no correction. The electrons' responses are plain r²SCAN's. The spectrum is of independent electrons on a finer mesh, with the empty bands raised by HSE06's shift. Tauc's line is fitted where α is 30,000 to 200,000 per cm, and no gap is given where it ends well below the cells' lowest transitions. The index is at 633 nm, from ε∞ in a finite field, with that spectrum's dispersion.", "check_against_measurements": {"summary": "Against measurements on dense films and bulk glasses of oxides and oxynitrides, this method's mean error, and its root-mean-square error in a change, were: density 1% low and 5% (45 cases); Young's modulus 18% low and 21% (29 cases); index 1% high and 3% (34 cases); dielectric constant κ 3% low and 37% (76 cases); Tauc gap 13% low and 23% (31 cases, and 1 with no value). Over amorphous materials of all sorts, they were 1% high and 2% for 50 bond lengths, and 1% high and 13% for 53 coordination numbers. No formation energy or thermal conductivity was compared.", "properties": {"density": {"bar": "met", "least_change_taken_as_resolved": "12%"}, "Young's modulus": {"bar": "missed, with an error in a change of 21% (23% among films), against a bar of 11% and 64% for predicting no change", "least_change_taken_as_resolved": "26%"}, "refractive index": {"bar": "missed, with an error in a change of 4.1% among films, against a bar of 3.5% and 19% for predicting no change", "least_change_taken_as_resolved": "7%"}, "dielectric constant κ": {"bar": "missed, with an error in a change of 37% (45% among films), against a bar of 15% and 90% for predicting no change", "least_change_taken_as_resolved": "57%"}, "Tauc gap": {"bar": "missed, with an error in a change of 23%, against a bar of 9% and 39% for predicting no change", "least_change_taken_as_resolved": "26%"}, "mean bond length": {"bar": "missed, with an error in a change of 2.7% among films, against a bar of 2% and 22% for predicting no change", "least_change_taken_as_resolved": "4%"}, "mean coordination number": {"bar": "missed, with an error in a change of 13% (15% among films), against a bar of 10% and 69% for predicting no change", "least_change_taken_as_resolved": "17%"}}}, "atoms_in_the_cell": {"Al": 10, "Hf": 10, "O": 65, "Ti": 15}, "density_g_per_cm3": 5.596, "youngs_modulus_gpa": 148.325, "mean_coordination": 5.714, "mean_bond_length_angstrom": 1.976, "formation_energy_ev_per_atom": -3.397, "static_dielectric_constant": 20.825, "refractive_index": 2.155, "tauc_gap_ev": 4.311, "bulk_modulus_gpa": 130.829, "shear_modulus_gpa": 56.568, "electronic_dielectric_constant": 4.447, "hse06_gap_between_levels_at_gamma_ev": 4.269, "failures": [], "structure_from_the_learned_potential": {"cubic_cell_side_angstrom": 10.396, "positions_angstrom": {"Al": [[2.859, 0.505, 6.281], [3.6, 5.881, 8.018], [0.878, 5.954, 6.626], [0.074, 10.027, 6.914], [9.715, 9.582, 9.906], [1.47, 5.458, 4.279], [3.391, 3.631, 6.36], [9.601, 2.445, 8.259], [7.347, 10.093, 1.109], [1.097, 8.674, 4.941]], "Hf": [[5.739, 3.291, 3.721], [9.349, 9.935, 3.536], [7.848, 4.286, 0.776], [4.223, 0.901, 1.423], [5.743, 6.597, 5.868], [2.131, 1.596, 8.932], [5.959, 7.161, 0.004], [4.106, 4.124, 0.274], [7.474, 7.327, 3.218], [6.829, 1.647, 9.276]], "O": [[5.016, 5.69, 9.17], [7.095, 3.116, 2.208], [8.254, 1.186, 7.782], [8.143, 0.01, 9.957], [0.638, 6.014, 2.659], [7.391, 9.222, 3.891], [5.925, 10.346, 8.335], [1.357, 7.025, 5.275], [6.265, 2.769, 7.557], [7.705, 3.634, 4.716], [5.397, 7.646, 4.063], [9.694, 9.392, 1.403], [7.711, 6.463, 4.987], [4.381, 10.044, 5.91], [6.046, 3.484, 10.025], [8.287, 6.083, 1.759], [1.136, 9.407, 3.353], [6.3, 8.439, 6.584], [8.909, 3.389, 6.906], [1.328, 8.077, 1.055], [9.026, 1.44, 4.716], [6.178, 1.677, 4.844], [4.418, 7.684, 1.556], [0.783, 0.274, 10.093], [1.701, 9.528, 6.355], [1.792, 6.224, 8.164], [7.876, 0.713, 2.44], [4.331, 2.94, 2.179], [9.43, 9.147, 8.058], [2.093, 4.75, 5.999], [4.952, 0.19, 3.18], [9.484, 3.56, 1.837], [7.526, 5.651, 9.641], [7.109, 5.569, 7.121], [9.658, 6.124, 7.397], [10.215, 5.122, 5.123], [3.163, 10.266, 8.188], [4.11, 7.324, 7.035], [4.678, 4.848, 6.833], [2.039, 3.796, 0.721], [5.58, 5.23, 4.137], [3.015, 2.097, 7.14], [10.268, 1.187, 2.578], [4.438, 8.211, 9.471], [8.485, 2.889, 9.697], [1.386, 3.762, 3.469], [7.157, 7.98, 8.849], [0.41, 1.178, 7.638], [3.032, 5.888, 3.457], [7.331, 0.084, 5.998], [3.92, 3.121, 4.74], [6.942, 8.388, 1.322], [2.898, 6.024, 0.133], [3.706, 2.035, 10.134], [9.563, 7.709, 10.056], [3.017, 9.809, 0.802], [3.152, 4.173, 8.767], [9.403, 7.834, 3.212], [2.082, 1.244, 4.852], [6.002, 0.713, 0.542], [0.713, 3.278, 8.88], [9.863, 9.329, 5.405], [2.309, 1.273, 2.153], [0.057, 5.43, 0.245], [5.518, 5.463, 1.379]], "Ti": [[4.572, 6.358, 2.936], [0.698, 4.397, 1.801], [4.534, 9.138, 7.703], [8.617, 4.934, 5.798], [6.17, 4.465, 8.211], [2.565, 2.366, 3.638], [8.778, 2.212, 3.001], [8.638, 6.882, 8.74], [1.436, 4.885, 9.508], [1.245, 10.161, 1.609], [10.064, 7.253, 1.538], [7.741, 1.976, 5.994], [7.474, 9.607, 7.62], [5.855, 10.121, 4.681], [3.061, 7.883, 0.41]]}}, "structure_relaxed_by_dft": {"cubic_cell_side_angstrom": 10.42, "positions_angstrom": {"Al": [[2.886, 0.512, 6.305], [3.616, 5.909, 8.058], [0.868, 5.973, 6.646], [0.09, 10.067, 6.928], [9.731, 9.586, 9.924], [1.442, 5.472, 4.291], [3.372, 3.652, 6.377], [9.637, 2.452, 8.296], [7.311, 10.086, 1.078], [1.113, 8.709, 4.949]], "Hf": [[5.749, 3.306, 3.776], [9.352, 9.924, 3.525], [7.837, 4.286, 0.799], [4.228, 0.933, 1.434], [5.753, 6.609, 5.879], [2.14, 1.576, 8.957], [5.975, 7.162, 10.419], [4.131, 4.142, 0.287], [7.489, 7.313, 3.228], [6.854, 1.642, 9.292]], "O": [[5.042, 5.696, 9.194], [7.145, 3.131, 2.288], [8.286, 1.193, 7.8], [8.161, 10.417, 9.983], [0.626, 6.025, 2.668], [7.403, 9.229, 3.89], [5.965, 10.368, 8.326], [1.321, 7.048, 5.289], [6.297, 2.763, 7.574], [7.527, 3.718, 4.942], [5.4, 7.675, 4.082], [9.746, 9.37, 1.391], [7.712, 6.48, 5.018], [4.406, 10.069, 5.924], [6.057, 3.482, 10.045], [8.307, 6.069, 1.774], [1.139, 9.403, 3.344], [6.327, 8.462, 6.594], [8.961, 3.394, 6.938], [1.346, 8.072, 1.036], [8.995, 1.524, 4.643], [6.169, 1.663, 4.862], [4.433, 7.689, 1.55], [0.798, 0.229, 10.109], [1.716, 9.564, 6.365], [1.801, 6.234, 8.174], [7.905, 0.661, 2.387], [4.365, 2.958, 2.186], [9.456, 9.195, 8.066], [2.065, 4.76, 6.004], [4.975, 0.194, 3.17], [9.518, 3.546, 1.772], [7.543, 5.661, 9.692], [7.11, 5.62, 7.191], [9.667, 6.122, 7.408], [10.198, 5.126, 5.113], [3.192, 10.291, 8.202], [4.143, 7.34, 7.068], [4.678, 4.855, 6.857], [2.081, 3.862, 0.752], [5.57, 5.273, 4.14], [3.021, 2.111, 7.16], [10.316, 1.132, 2.503], [4.48, 8.249, 9.492], [8.494, 2.896, 9.72], [1.373, 3.773, 3.472], [7.177, 7.994, 8.876], [0.425, 1.188, 7.665], [3.014, 5.904, 3.477], [7.375, 0.097, 5.995], [3.919, 3.15, 4.758], [6.957, 8.381, 1.323], [2.935, 6.064, 0.092], [3.688, 2.061, 10.174], [9.568, 7.716, 10.059], [3.038, 9.833, 0.83], [3.168, 4.194, 8.795], [9.404, 7.842, 3.207], [2.1, 1.249, 4.869], [5.991, 0.702, 0.511], [0.73, 3.262, 8.958], [9.906, 9.405, 5.401], [2.316, 1.284, 2.171], [0.097, 5.468, 0.245], [5.545, 5.474, 1.38]], "Ti": [[4.559, 6.391, 2.956], [0.698, 4.413, 1.8], [4.576, 9.159, 7.72], [8.625, 4.964, 5.869], [6.176, 4.462, 8.228], [2.566, 2.378, 3.652], [8.843, 2.148, 2.894], [8.63, 6.869, 8.765], [1.467, 4.898, 9.534], [1.25, 10.175, 1.608], [10.107, 7.271, 1.522], [7.742, 2.009, 6.016], [7.513, 9.626, 7.604], [5.881, 10.146, 4.681], [3.085, 7.926, 0.405]]}}, "run_times": ["melt and quench on the learned potential PET-MAD-S 1.6 (with VASP's single points, to correct its pressure), 6 runs (97 to 100 atoms): 5,491 to 8,032 s each on 4 vCPUs (AMD EPYC, Intel Xeon).", "r²SCAN+rVV10 relaxation in VASP, 6 runs (97 to 100 atoms): 359 to 1,849 s each on 16 vCPUs (AMD EPYC, Intel Xeon).", "r²SCAN response to a field in VASP, 4 runs (97 to 100 atoms): 943 to 2,011 s each on 16 vCPUs (AMD EPYC, Intel Xeon).", "r²SCAN+rVV10 force constants in VASP, 4 runs (97 to 100 atoms): 540 to 2,968 s each on 16 vCPUs (AMD EPYC, Intel Xeon).", "r²SCAN+rVV10 elastic constants in VASP, 5 runs (97 to 100 atoms): 1,255 to 1,951 s each on 16 vCPUs (AMD EPYC, Intel Xeon).", "HSE06 levels in VASP, 4 runs (97 to 100 atoms): 185 to 279 s each on 16 vCPUs (AMD EPYC, Intel Xeon).", "r²SCAN optical spectrum in VASP, 4 runs (97 to 100 atoms): 516 to 1,035 s each on 16 vCPUs (AMD EPYC, Intel Xeon).", "r²SCAN+rVV10 elastic constants in VASP, with no result: 1,637 s on 16 vCPUs (AMD EPYC)."]}